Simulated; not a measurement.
{"formula": "MgNiRhSb", "space_group": "F-43m", "property": "plasma frequency and Fermi velocity", "method": {"name": "r²SCAN", "program": "The DFT code and BoltzTraP2 26.3.1", "known_error": "In our tests on 28 metals, its plasma frequencies missed the measured ones by 13% in the median and were mostly too high, most of all in the magnets Fe and FeSn, at 1.7 and 2.6 times the measured."}, "notes": ["BoltzTraP2 interpolated the bands from 120 irreducible k-points. The sums over the Fermi surface are at 300 K, without spin–orbit coupling. The plasma frequency is Drude's, unscreened. All electrons are taken to have one mean free path λ, which isn't calculated. Correlations that make electrons heavier are left out."], "values": {"plasma_frequency_eV": 5.7, "rms_fermi_velocity_1e5_m_per_s": 5.63, "resistivity_times_mean_free_path_1e-16_ohm_m2": 8.66}, "structure": {"cell": {"a": 6.226}, "sites": [["Mg", "4a", 0, 0, 0], ["Ni", "4c", 0.25, 0.25, 0.25], ["Rh", "4d", 0.75, 0.75, 0.75], ["Sb", "4b", 0.5, 0.5, 0.5]], "relaxed_in": "r²SCAN", "starting_structure": "a calculated one from the Open Quantum Materials Database"}, "ground_state": {"method": "r²SCAN", "program": "dft", "energy_above_hull_meV_per_atom": 143, "magnetic_order": "none"}, "notes_on_the_results": {"notes": ["On their own k-mesh, these sums have 0.59 states per eV and atom at the Fermi level."]}, "run_times": {"this_property": ["r²SCAN single point with band energies, 3 runs (4 atoms, 9×9×9 k-mesh): from 10 s (bands at 56 k-points) to 24 s (bands at 320 k-points) on 4 vCPUs (Intel Xeon), summing to 45 s.", "BoltzTraP2, band interpolation and Boltzmann transport, 2 runs (4 atoms, 3 bands): 9 s (120 irreducible k-points) and 10 s (56 irreducible k-points) on 4 vCPUs (Intel Xeon).", "Together these used 4.3 vCPU-minutes."]}}